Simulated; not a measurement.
{"formula": "Sr2ZnWO6", "space_group": "P2_1/c", "property": "dielectric response", "method": {"name": "r²SCAN perturbation theory, at 0 K", "program": "dft", "known_error": "In our tests against measurements, in r²SCAN, electronic permittivities under 5, in transition metals' compounds, were typically 10% off (4 crystals), and static ones from 20 to 40 were 16% off (20, mostly measured at room temperature)."}, "notes": ["The indices and the reflectance, at normal incidence, hold well below the gap and above the vibrations, and the polarisability is by Clausius and Mossotti's relation. A single permittivity is a mean over directions, and the single index and the reflectance follow from the mean electronic permittivity. The principal indices are listed lowest first, and the birefringence is their spread.", "Tensors have x along a and y in the plane of a and b, and a Born tensor is that of the atom at its site's listed position, with a row for each direction of the field. An element's sites are numbered in the structure's order.", "The listed frequencies are harmonic, at Γ and transverse, with each degenerate set given once. Stability away from Γ wasn't calculated.", "The values leave out spin–orbit coupling.", "The remaining notes are on the crystal's structure and ground state.", "In a wide-gap oxide of Ti, V, Nb, Ta, Mo or W, the gap in r²SCAN is typically 0 to 15% below the measured edge of absorption, by our tests.", "With spin–orbit coupling a gap in r²SCAN is usually too narrow, so it needn't be nearer the real one than the gap without."], "caution": "Some of these results are doubtful; see the notes after them.", "values": {"static_permittivity": 28.2, "electronic_permittivity": 4.4, "ionic_permittivity": 23.8, "refractive_index": 2.1, "principal_refractive_indices": [2.094, 2.095, 2.102], "birefringence": 0.008, "reflectance_below_the_gap": 0.125, "electronic_polarisability_Å3_per_formula_unit": 15.8, "static_permittivity_tensor": [[25.1, 0, -0.5], [0, 31.5, 0], [-0.5, 0, 28.0]], "electronic_permittivity_tensor": [[4.42, 0, -0.01], [0, 4.38, 0], [-0.01, 0, 4.39]], "born_charges_e": [{"site": "Sr", "mean": 2.55, "tensor": [[2.59, -0.1, -0.08], [-0.1, 2.53, 0.03], [0.06, 0.06, 2.52]]}, {"site": "Zn", "mean": 3.07, "tensor": [[3.09, -0.15, 0.26], [0.14, 3.06, 0], [-0.23, 0.02, 3.07]]}, {"site": "W", "mean": 7.23, "tensor": [[7.25, -0.05, -0.04], [-0.04, 7.2, -0.06], [-0.03, -0.01, 7.24]]}, {"site": "O1", "mean": -2.57, "tensor": [[-1.88, 0, -0.38], [-0.04, -1.75, 0.06], [-0.37, 0.07, -4.07]]}, {"site": "O2", "mean": -2.56, "tensor": [[-3.15, 1.12, 0.17], [1.13, -2.73, -0.18], [0.22, -0.14, -1.8]]}, {"site": "O3", "mean": -2.57, "tensor": [[-2.73, -1.12, 0.18], [-1.16, -3.18, 0.24], [0.21, 0.21, -1.81]]}], "infrared_active_frequencies_cm-1": [82, 84, 100, 117, 122, 126, 136, 137, 149, 171, 176, 178, 186, 187, 197, 234, 243, 247, 268, 279, 291, 292, 304, 311, 366, 380, 435, 592, 600, 604, 607, 614, 618], "permittivity_that_each_adds": [0.13, 0.19, 0.21, 0.26, 0.97, 0.88, 1.56, 2.27, 0.64, 2.93, 3.56, 3.17, 0.35, 0.26, 0.04, 0.01, 0.02, 0.0, 0.09, 0.04, 0.59, 1.53, 1.1, 1.66, 0.01, 0.01, 0.01, 0.0, 0.45, 0.0, 0.44, 0.41, 0.0], "other_optical_frequencies_cm-1": [69, 78, 96, 108, 115, 138, 140, 159, 171, 199, 225, 259, 387, 408, 436, 445, 451, 472, 569, 571, 574, 740, 817, 840], "highest_polar_longitudinal_frequency_cm-1": 749}, "measured": ["The measured highest Raman-active phonon that isn't an LO mode is 855 cm⁻¹, by Raman scattering, on a powder (Andrews et al., Dalton Transactions, 2015).", "A measured frequency includes anharmonicity, which a harmonic one leaves out, and a mode that the measurement doesn't see can lie higher.", "Measured: highest zone-centre phonon 855 cm⁻¹ (powder, Raman).", "Measured on Sr(Zn0.5W0.5)O3 (alloy, P21/c): static permittivity 27.5 (ceramic, at 7.0 GHz).", "Measured on Sr(Zn0.5W0.5)O3 (alloy, P21/c): static permittivity 27.5 (ceramic, microwave frequency)."], "structure": {"cell": {"a": 5.627, "b": 5.607, "c": 9.713, "beta": 125.35}, "sites": [["Sr", "4e", 0.2524, 0.017, 0.7495], ["Zn", "2a", 0, 0, 0], ["W", "2d", 0.5, 0, 0.5], ["O", "4e", 0.2077, 0.0063, 0.2609], ["O", "4e", 0.2666, 0.7173, 0.0273], ["O", "4e", 0.3125, 0.2373, 0.0279]], "relaxed_in": "r²SCAN", "starting_structure": "a measured one from the Crystallography Open Database"}, "ground_state": {"method": "r²SCAN", "program": "dft", "energy_above_hull_meV_per_atom": 0, "magnetic_order": "none"}, "notes_on_the_results": {"notes": ["The k-mesh may be coarse for the vibrations. It wasn't refined further, since a small error in their forces would change the static permittivity by under 4%.", "Of the 23.8 that the ions add to the mean permittivity, 3.56 comes from the vibration at 176 cm⁻¹ (kinetic energy 72% Zn and 23% O), 3.17 from that at 178 cm⁻¹ (73% Zn and 23% O) and 2.93 from that at 171 cm⁻¹ (71% Zn and 20% O). The lowest vibration that adds 0.1 or more is at 82 cm⁻¹ (48% Sr, 38% W and 10% O), and adds 0.13. The polar vibrations' mean frequency, weighted by what each adds and taken over inverse squares, is 169 cm⁻¹.", "The lowest optical vibration's kinetic energy is 53% Sr and 47% O, and the highest one's 100% O.", "The structure's symmetry forbids piezoelectricity."]}, "run_times": {"this_property": ["r²SCAN DFPT Γ-point phonons, permittivity and Born charges with their ground state (20 atoms, 36 k-points, further k-points of its own for the field's response): 29 s on 16 vCPUs (AMD EPYC)."]}}